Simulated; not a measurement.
{"formula": "TaPd3", "space_group": "I4/mmm", "property": "Raman spectrum", "method": {"name": "harmonic modes at Γ, from force constants by perturbation theory in r²SCAN", "program": "The DFT code, with our own scripts for the modes and their symmetries", "known_error": "In our tests on 8 metals, half of 23 measured Raman lines were met within 2.1%, but three were 13 to 15% off."}, "notes": ["The lines' areas aren't calculated.", "The k-points can move a metal's low modes far: in our tests a denser mesh raised one by half in one metal, and made a large imaginary one real in another.", "The values leave out spin–orbit coupling."], "caution": "Some of these results are doubtful; see the notes after them.", "structure": {"cell": {"a": 3.894, "c": 8.007}, "sites": [["Ta", "2a", 0, 0, 0], ["Pd", "2b", 0, 0, 0.5], ["Pd", "4d", 0, 0.5, 0.25]], "relaxed_in": "r²SCAN", "starting_structure": "a measured one from the Crystallography Open Database"}, "values": {"lines_allowed_by_symmetry": 2, "strongest_line_cm-1": null, "strongest_line_percent_of_area": null, "strongest_line_efficiency_1e-9_per_cm_per_sr": null, "total_efficiency_1e-9_per_cm_per_sr": null, "lines": [{"frequency_cm-1": 153, "symmetry": "B1g", "kinetic_energy_and_motion": "Pd 100%"}, {"frequency_cm-1": 216, "symmetry": "Eg", "kinetic_energy_and_motion": "Pd 100%"}], "optical_modes_by_where_symmetry_allows_them": {"Raman": "B1g + Eg", "infrared": "2A2u + 2Eu"}}, "ground_state": {"method": "r²SCAN", "program": "dft", "energy_above_hull_meV_per_atom": 0, "magnetic_order": "none"}, "notes_on_the_results": {"notes": ["In r²SCAN the crystal has no gap, so any laser would be in resonance.", "A separate calculation of its harmonic spectrum, by frozen waves, found no imaginary mode at its own wavevectors."]}, "run_times": {"this_property": ["r²SCAN DFPT Γ-point phonons with their ground state (4 atoms, 3,456 k-points): 2.5 min on 16 vCPUs (AMD EPYC)."]}}